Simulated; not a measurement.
{"formula": "BaCuGa", "space_group": "P-1", "property": "one free layer's structure and bands, and the energy to peel it off the crystal", "method": {"name": "r²SCAN+rVV10", "program": "dft", "known_error": "In our tests its exfoliation energies lay within the wide scatter of measurements for three crystals and 35% under the one measurement for a fourth, and of gapless layers only graphene has been compared, whose work function it put 0.3 eV too low."}, "notes": ["The layer's values leave out spin–orbit coupling.", "The layer was relaxed with about 14 Å of vacuum between its images, keeping its symmetry, and wasn't tested for distortions or unstable vibrations. Its cell is converged to about 0.3% by its stress, with any steps made between relaxations in fixed cells.", "The space group and the ground state are the bulk crystal's, as are the sizes of the errors in the later notes, though their warnings about the method hold for the layer too."], "caution": "Some of these results are doubtful; see the notes after them.", "structure": {"free_layer": {"layer_group_in_its_standard_setting": "p-1", "cell": {"a": 4.31, "b": 4.431, "gamma": 96.87}, "columns": ["element", "x", "y", "height_Å"], "atoms": [["Ba", 0.1918, 0.2036, -2.615], ["Ba", 0.8082, 0.7964, 2.615], ["Cu", 0.2269, 0.8209, -0.007], ["Cu", 0.7731, 0.1791, 0.007], ["Ga", 0.7065, 0.6729, -1.019], ["Ga", 0.2935, 0.3271, 1.019]], "relaxed_in": "r²SCAN+rVV10"}, "bulk_crystal": {"cell": {"a": 4.303, "b": 4.416, "c": 9.344, "alpha": 92.31, "beta": 92.51, "gamma": 97.43}, "sites": [["Ba", "2i", 0.2182, 0.2298, 0.2911], ["Cu", "2i", 0.2215, 0.8207, 1.0009], ["Ga", "2i", 0.2867, 0.317, 0.8952]], "relaxed_in": "r²SCAN+rVV10", "starting_structure": "a calculated one from the Alexandria database"}}, "values": {"exfoliation_energy_meV_per_Å2": 35.7, "exfoliation_energy_meV_per_atom": 112, "layer_band_gap_eV": 0.0, "layer_states_at_fermi_level_per_eV_per_atom": 0.74, "layer_work_function_eV": 2.29, "layer_magnetic_order": null, "layer_thickness_between_outermost_nuclei_Å": 5.23, "layer_strain_when_freed_percent": {"least": -0.2, "greatest": 0.8}, "layer_spacing_in_the_crystal_Å": 9.32, "shortest_contact_between_layers_Å": 4.81}, "ground_state": {"method": "r²SCAN+rVV10", "program": "dft", "energy_above_hull_meV_per_atom": 61, "magnetic_order": "ferromagnetic", "kind_of_order_is_decided_in_this_method": false}, "notes_on_the_results": {"notes": ["Those differ slightly, which adds to the error of any difference between the runs, and can by itself fail a check.", "The crystal's moments died in the free layer, and its values are without them. But its runs passed through a lower state on the way, so it may well be magnetic, and no order is given.", "The shortest contact between the crystal's layers is Ba–Ba, which may be partly a chemical bond, unlike those in the van der Waals crystals of our tests.", "The remaining notes are on the crystal's structure and ground state.", "The crystal lies 61 meV per atom above another structure of this formula, one from Alexandria in space group P2_13.", "The magnetic order is undecided, since no order with opposed spins was tried. DFT often gives a metal weak moments that the real one lacks, so this one's may not be real."]}, "run_times": {"this_property": ["r²SCAN+rVV10 single point, 3 runs (6 atoms, 1,183 k-points, spin-polarised): 55 s to 2.8 min each on 16 vCPUs, summing to 4.9 min.", "r²SCAN+rVV10 single point, 3 runs (6 atoms, 169 k-points, cell with vacuum): from 18 s to 1.8 min (spin-polarised) on 16 vCPUs (AMD EPYC), summing to 3.4 min.", "r²SCAN+rVV10 relaxation in a fixed cell, 5 runs (6 atoms, 169 k-points, cell with vacuum): from 48 s (3 steps) to 2.7 min (spin-polarised, 5 steps) on 16 vCPUs, summing to 7.1 min.", "r²SCAN+rVV10 single point with band energies (6 atoms, 169 k-points, bands at 292 k-points, cell with vacuum): 36 s on 16 vCPUs (AMD EPYC).", "Together these used 4.2 vCPU-hours."]}}